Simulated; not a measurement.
{"formula": "CaNiMnO(PO4)2", "space_group": "Pnma", "property": "band gap", "method": {"name": "HSE06, without phonons or spin–orbit coupling", "program": "dft", "known_error": "In our tests on 44 magnetic insulators of 3d metals, HSE06 missed the measured gap, mostly an edge of absorption, by 0.7 eV on average, and was usually too wide."}, "notes": ["The remaining notes are on the crystal's structure and ground state.", "r²SCAN+U can choose the wrong magnetic order, or give one to a crystal that really has none."], "caution": "The crystal's structure or ground state is in some doubt; see the notes after the results.", "values": {"band_gap_eV": 2.14, "gap_type": "direct", "valence_top_at": "Γ", "conduction_bottom_at": "Γ", "least_direct_gap_eV": 2.14, "sizes_of_the_largest_moments_within_atomic_spheres_μB": {"Mn": 2.39, "Ni": 1.72}}, "structure": {"cell": {"a": 14.046, "b": 6.343, "c": 7.271}, "sites": [["Ca", "4c", 0.2162, 0.25, 0.1119], ["Ni", "4a", 0, 0, 0], ["Mn", "4c", 0.1182, 0.25, 0.6549], ["P", "4c", 0.3043, 0.25, 0.5977], ["P", "4c", 0.439, 0.25, 0.139], ["O", "4c", 0.0029, 0.25, 0.5285], ["O", "4c", 0.061, 0.25, 0.8654], ["O", "4c", 0.2244, 0.25, 0.4492], ["O", "4c", 0.2399, 0.25, 0.7753], ["O", "4c", 0.4959, 0.25, 0.3173], ["O", "8d", 0.1305, 0.5588, 0.6335], ["O", "8d", 0.1348, 0.5535, 0.0939]], "relaxed_in": "r²SCAN+U (U = 2.4 eV on Ni and 1.7 eV on Mn)", "starting_structure": "a calculated one from the Materials Project"}, "ground_state": {"method": "r²SCAN+U", "program": "dft", "energy_above_hull_meV_per_atom": 22, "band_gap_eV": 0.98, "magnetic_order": "ferrimagnetic", "kind_of_order_is_decided_in_this_method": false}, "notes_on_the_results": {"notes": ["Both edges belong to the majority spin.", "The remaining notes are on the crystal's structure and ground state.", "The magnetic order is undecided, since the lowest states are too close to rank with confidence.", "The gap depends on the order: in r²SCAN+U and on the same k-points, another state, with opposed spins and no net moment, has a gap that is 0.18 eV wider."]}, "run_times": {"this_property": ["HSE06 single point with band energies (56 atoms, 18 k-points, bands at 6 k-points, spin-polarised): 3.6 min on 32 vCPUs (Intel Xeon)."]}}